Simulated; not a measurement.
{"formula": "Rb3AuH4", "space_group": "Pmmn", "property": "band gap under pressure", "method": {"name": "r²SCAN, from cells of slightly less and more volume with the shape and atoms relaxed, at 0 K", "program": "dft", "known_error": "In our tests of r²SCAN on nine mostly stiff crystals without moments, the gap's dE/d ln V was on average 1.0 eV from the measured one and its dE/dP 7 meV per GPa, though a soft crystal's error per GPa can be many times that."}, "notes": ["The slopes leave out spin–orbit coupling, which can change them.", "The remaining notes are on the crystal's structure and ground state.", "The gap in r²SCAN is typically 20 to 30% too narrow, by our tests."], "caution": "Some of these results are doubtful; see the notes after them.", "structure": {"origin_choice": 2, "cell": {"a": 6.034, "b": 9.015, "c": 6.187}, "sites": [["Rb", "2a", 0.25, 0.25, 0.1383], ["Rb", "4e", 0.25, -0.0012, 0.6884], ["Au", "2b", 0.25, 0.75, 0.2476], ["H", "4e", 0.25, 0.5706, 0.1623], ["H", "4f", 0.5221, 0.25, 0.5443]], "relaxed_in": "r²SCAN", "starting_structure": "a calculated one from the Alexandria database"}, "values": {"gap_slope_with_pressure_meV_per_GPa": 29.0, "gap_slope_with_log_volume_eV": -0.52, "least_direct_gap_slope_with_log_volume_eV": -0.82, "hydrostatic_bulk_modulus_GPa": 17.8}, "ground_state": {"method": "r²SCAN", "program": "dft", "energy_above_hull_meV_per_atom": 34, "band_gap_eV": 2.33, "band_gap_with_spin_orbit_eV": 2.29, "magnetic_order": "none"}, "notes_on_the_results": {"notes": ["With 2% less and more volume (steps of 0.02 in ln V), and the shape and atoms relaxed, the pressure changes by +0.38 and −0.34 GPa, which is a bulk modulus of 17.8 GPa. Each 1% of volume changes a by 0.37%, b by 0.24% and c by 0.39%.", "The r²SCAN gap changes by +10 meV when squeezed and by −11 meV when stretched, so dE/d ln V is −0.52 eV and dE/dP is 29.0 meV per GPa.", "The least direct gap changes by +16 meV when squeezed and by −17 meV when stretched, so its dE/d ln V is −0.82 eV and its dE/dP is 45.8 meV per GPa.", "A slope of under 1 eV in the volume is within the method's error, so even its sign is unsure."]}, "run_times": {"this_property": ["r²SCAN relaxation in a fixed cell, 8 runs (16 atoms, 120 k-points): from 4 s (1 step) to 22 s (4 steps) on 16 vCPUs, summing to 2.1 min.", "r²SCAN single point with band energies, 3 runs (16 atoms, 36 k-points, bands at 50 k-points): 5 to 9 s each on 16 vCPUs (Intel Xeon), summing to 21 s.", "Together these used 39 vCPU-minutes."]}}